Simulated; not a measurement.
{"formula": "Pd2PtBi", "space_group": "Pmma", "property": "electric field gradients and quadrupole couplings", "method": {"name": "r²SCAN", "program": "our DFT code", "known_error": "These runs use's own PAW data, which differ from the ground state's."}, "notes": ["Spin–orbit coupling is left out, which can move the gradients at and beside Pt and Bi. In our tests it moved some heavy elements' by next to nothing, and Bi's in Bi₂Se₃ by over half.", "We haven't compared a gradient at Pt with measurement, so the known error doesn't cover it."], "caution": "Some of these results are doubtful; see the notes after them.", "values": {"sites": {"Pd1": {"Vzz_1e21_V_per_m2": -7.14, "asymmetry": 0.02, "isotope": "105Pd", "quadrupole_coupling_size_MHz": 114, "highest_NQR_line_MHz": 34.2}, "Pd2": {"Vzz_1e21_V_per_m2": -3.07, "asymmetry": 0.78, "isotope": "105Pd", "quadrupole_coupling_size_MHz": 49.0, "highest_NQR_line_MHz": 13.4}, "Pd3": {"Vzz_1e21_V_per_m2": 4.14, "asymmetry": 0.35, "isotope": "105Pd", "quadrupole_coupling_size_MHz": 66.1, "highest_NQR_line_MHz": 19.4}, "Pt": {"Vzz_1e21_V_per_m2": 6.45, "asymmetry": 0.44}, "Bi1": {"Vzz_1e21_V_per_m2": 1.9, "asymmetry": 0.99, "isotope": "209Bi", "quadrupole_coupling_size_MHz": 19.4, "highest_NQR_line_MHz": 2.96}, "Bi2": {"Vzz_1e21_V_per_m2": 11.6, "asymmetry": 0.91, "Vzz_axis": "along c", "isotope": "209Bi", "quadrupole_coupling_size_MHz": 118, "highest_NQR_line_MHz": 18.3}}}, "structure": {"cell": {"a": 9.406, "b": 5.779, "c": 5.14}, "sites": [["Pd", "2a", 0, 0, 0], ["Pd", "2f", 0.25, 0.5, 0.3475], ["Pd", "4h", 0, 0.2501, 0.5], ["Pt", "4k", 0.25, 0.2472, 0.8286], ["Bi", "2b", 0, 0.5, 0], ["Bi", "2e", 0.25, 0, 0.3453]], "relaxed_in": "r²SCAN", "starting_structure": "a calculated one, made by putting other elements into a structure from the Materials Project or the Crystallography Open Database and relaxing it with the learned potential PET-OMat"}, "ground_state": {"method": "r²SCAN", "program": "our DFT code", "energy_above_hull_meV_per_atom": 36, "magnetic_order": "none"}, "notes_on_the_results": {"notes": ["The gradients are for atoms at rest. Vzz is the tensor's principal value of largest size. A coupling is the size of eQVzz/h, for the isotope's tabulated quadrupole moment Q (Stone, IAEA, INDC(NDS)-0833, 2021, and for Bi arXiv:2503.19488). A site's number counts its element's sites in the structure's order.", "At Bi1, a coarser mesh of k-points changes the gradient by 7%.", "By Löwdin's projections in our DFT code, Bi1's p orbital along the axis of Vzz holds 1.03 electrons, and the two across it 1.01 each on average; Bi2's p orbital along the axis of Vzz holds 1.00 electrons, and the two across it 1.00 each on average. These counts move charge from anions to cations, so they compare only between sites with like neighbours, and to about 0.03 electron. In our tests an imbalance of under 0.2 electron followed the gradient poorly.", "The gradient at Pd1, Pd2, Pd3 and Pt is what is left of large parts that cancel. In our repeats of gradients over 0.3 × 10²¹ V/m² that passed our other checks, our DFT code's and VASP's sizes differed by over a quarter at 3 of 36 sites of Pd.", "At Pd1, Pd2, Pd3 and Pt, a coarser mesh of k-points may change the gradient by up to a quarter, or by 0.04 × 10²¹ V/m² where it is small.", "Where the asymmetry is near 1, Vzz's sign and axis say little."]}, "run_times": {"this_property": ["Our DFT code, r²SCAN single point with electric field gradients (16 atoms, 700 k-points): 2.6 min on 4 vCPUs (Intel Xeon).", "Our DFT code, r²SCAN single point with electric field gradients on a coarser k-mesh as a check (16 atoms, 336 k-points): 2.5 min on 4 vCPUs (Intel Xeon).", "Our DFT code, r²SCAN single point (16 atoms, 336 k-points): 42 s on 16 vCPUs (Intel Xeon).", "Together these used 31 vCPU-minutes."]}}